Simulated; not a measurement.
{"material": "amorphous Sc₀.₆Si₀.₄O₁.₇ on 4H-SiC", "family": "amorphous insulators on GaN and silicon carbide", "design": {"channel": "4H-SiC", "host": "Sc", "guest": "Si", "share": 0.4, "nitrogen": 0}, "what": "one cell of amorphous Sc₀.₆Si₀.₄O₁.₇", "formula": "Sc24O68Si16", "method": "Quenched from the melt with the learned potential PET-MAD, which also gave the vibrations, and relaxed with its cell in r²SCAN (our DFT code). The gap with vibrations is from one snapshot, so its difference from the gap at rest is noisy. A gap is at Γ. It passes over one filled level for every 20 anions, and up to as many empty ones that are spread over fewer than ten atoms. The optical permittivity is from r²SCAN in VASP.", "check_against_measurements": {"summary": "Barriers for holes were compared with 18 photoemission values from three groups, mostly of simple oxides on GaN. A change of insulator within one group's values was 0.63 eV off, against 1.03 eV for predicting no change, but among the metal oxides alone it was hardly better than predicting no change. Barriers for electrons failed the same check (1.6 eV off, no better than no change), and oxynitrides, the interface's own dipole and the other properties are unchecked.", "properties": {"barrier for holes": {"bar": "missed, with an error in a change of 0.63 eV, where 0.5 was allowed and predicting no change gives 1.03", "least_change_taken_as_resolved": "0.65 eV"}}, "failed": {"barrier for electrons": "an error in a change of 1.63 eV, against a bar of 0.50 and 1.60 for predicting no change"}}, "known_limit": "Against 12 measured cases on GaN and SiC, ten of this method's conduction edges were within about 0.8 eV, as often high as low. MgO's was about 3 eV too low, and that of an oxide of Al and Ti 1.5 eV too high. So a change in the barrier for electrons between insulators was no better than predicting none.", "caveats": ["By our own rule, a cell is partly crystallised if its cations' strongest Bragg peak is over half a perfect crystal's. Glassy ones have 0.15 to 0.4 of it, and some lie between.", "The hybrid's gaps of these glasses can miss those of real films by about 2 eV either way. Silica's is 9.9 eV against a measured 8.9 (Afanas'ev and Stesmans, 2000), and MgO's barriers on GaN are 2.3 eV for holes and 0.1 for electrons, against a measured 1.2 and 2.8 (Supardan and colleagues, 2019)."], "quench_ps": 14.1, "partly_crystallised": false, "density_g_cm3": 3.055, "optical_permittivity_zz": 3.205, "gap_ev": {"r2scan": 4.493, "hse06": 5.813, "dielectric_dependent_pbe0": 7.201, "dielectric_dependent_pbe0_with_vibrations": 6.811}, "cations": {"Sc": {"anions_around": 5.708, "median_bond_angstrom": 2.123}, "Si": {"anions_around": 4.0, "median_bond_angstrom": 1.626}}, "largest_force_left_ev_angstrom": 0.037, "structure_from_learned_potential": {"lattice_angstrom": [[11.322, 0.0, 0.0], [0.0, 11.322, 0.0], [0.0, 0.0, 11.322]], "sites_fractional": [["O", 0.8242, 0.8678, 0.5042], ["Sc", 0.479, 0.3836, 0.65], ["O", 0.1007, 0.1182, 0.8639], ["O", 0.4958, 0.9027, 0.7218], ["Sc", 0.5576, 0.4975, 0.3383], ["Sc", 0.8952, 0.3969, 0.3915], ["O", 0.5164, 0.2409, 0.7464], ["O", 0.1085, 0.0474, 0.5318], ["Sc", 0.7076, 0.6626, 0.8324], ["O", 0.5454, 0.7852, 0.0678], ["O", 0.87, 0.4424, 0.0517], ["Si", 0.2091, 0.1985, 0.9125], ["Sc", 0.71, 0.8872, 0.6781], ["O", 0.4167, 0.0992, 0.1245], ["O", 0.7233, 0.3714, 0.3521], ["O", 0.1772, 0.6836, 0.3726], ["Sc", 0.2466, 0.4775, 0.9317], ["Sc", 0.0291, 0.0566, 0.0316], ["O", 0.6875, 0.7127, 0.6508], ["O", 0.5364, 0.3528, 0.4736], ["O", 0.7326, 0.5036, 0.6782], ["O", 0.9911, 0.0762, 0.2065], ["O", 0.185, 0.4539, 0.3184], ["O", 0.5398, 0.0652, 0.9285], ["O", 0.5985, 0.8483, 0.2974], ["Sc", 0.5254, 0.8519, 0.8907], ["Si", 0.3927, 0.6227, 0.8133], ["O", 0.214, 0.3178, 0.8353], ["O", 0.3671, 0.7944, 0.5388], ["O", 0.3518, 0.147, 0.8994], ["O", 0.4014, 0.0089, 0.5223], ["O", 0.417, 0.4803, 0.8333], ["O", 0.1539, 0.5473, 0.5392], ["Sc", 0.5068, 0.4584, 0.0504], ["Si", 0.644, 0.2726, 0.4225], ["Si", 0.9498, 0.8192, 0.8574], ["O", 0.0709, 0.2558, 0.6454], ["O", 0.6486, 0.5848, 0.9857], ["O", 0.4335, 0.6206, 0.3717], ["O", 0.1688, 0.9574, 0.0746], ["Si", 0.4084, 0.0432, 0.9953], ["O", 0.9053, 0.0985, 0.5915], ["Sc", 0.7087, 0.7813, 0.4109], ["Si", 0.875, 0.3076, 0.0939], ["O", 0.1109, 0.4357, 0.034], ["O", 0.1921, 0.2014, 0.0538], ["O", 0.9379, 0.2218, 0.9948], ["O", 0.0637, 0.6751, 0.033], ["Si", 0.8828, 0.4911, 0.6737], ["Sc", 0.2347, 0.9193, 0.4957], ["O", 0.7276, 0.2291, 0.5289], ["Si", 0.6548, 0.5909, 0.5882], ["Sc", 0.5857, 0.2192, 0.156], ["Sc", 0.9701, 0.9142, 0.5807], ["O", 0.9222, 0.429, 0.7994], ["O", 0.9778, 0.5443, 0.3693], ["Sc", 0.2018, 0.7868, 0.9987], ["Si", 0.1531, 0.7836, 0.2712], ["O", 0.6845, 0.6006, 0.4478], ["Sc", 0.9236, 0.7603, 0.0993], ["O", 0.9676, 0.3067, 0.2176], ["O", 0.5561, 0.6002, 0.1861], ["Si", 0.4618, 0.8928, 0.5865], ["Si", 0.6396, 0.6787, 0.0963], ["O", 0.3897, 0.9356, 0.2839], ["O", 0.5326, 0.3728, 0.2049], ["O", 0.8127, 0.2228, 0.7564], ["Si", 0.0285, 0.163, 0.5473], ["Sc", 0.1997, 0.3632, 0.1679], ["O", 0.5173, 0.6887, 0.8219], ["O", 0.9091, 0.4084, 0.5624], ["Sc", 0.2513, 0.0351, 0.2086], ["O", 0.0897, 0.7927, 0.8314], ["O", 0.6939, 0.8335, 0.853], ["O", 0.5886, 0.8808, 0.5159], ["Sc", 0.3468, 0.6074, 0.5265], ["Sc", 0.5227, 0.9928, 0.3744], ["Si", 0.7751, 0.1539, 0.6402], ["Sc", 0.1135, 0.6745, 0.6894], ["Sc", 0.9866, 0.5304, 0.9501], ["Sc", 0.9649, 0.2535, 0.8187], ["O", 0.131, 0.5281, 0.7988], ["O", 0.3116, 0.6574, 0.93], ["O", 0.8956, 0.8827, 0.7397], ["O", 0.9414, 0.9025, 0.9775], ["Sc", 0.444, 0.7632, 0.2363], ["O", 0.6848, 0.0531, 0.6675], ["O", 0.3246, 0.4125, 0.596], ["Si", 0.0343, 0.1885, 0.278], ["O", 0.1777, 0.1945, 0.278], ["O", 0.9422, 0.6199, 0.6673], ["O", 0.7634, 0.7153, 0.1546], ["O", 0.9934, 0.2215, 0.4169], ["Sc", 0.1711, 0.4056, 0.6693], ["O", 0.3661, 0.9137, 0.9652], ["O", 0.309, 0.651, 0.7008], ["O", 0.1146, 0.8173, 0.5773], ["O", 0.8797, 0.6949, 0.8988], ["Si", 0.1171, 0.5526, 0.3954], ["O", 0.5377, 0.2881, 0.9817], ["O", 0.5176, 0.555, 0.6028], ["Si", 0.5034, 0.1992, 0.8763], ["O", 0.5972, 0.161, 0.3396], ["O", 0.3385, 0.4334, 0.079], ["O", 0.752, 0.2458, 0.1298], ["O", 0.1742, 0.9145, 0.3316], ["O", 0.0161, 0.7857, 0.2377], ["O", 0.2598, 0.7586, 0.1745]]}, "structure_after_r2scan": {"lattice_angstrom": [[11.212, -0.468, -0.457], [-0.468, 11.302, 0.057], [-0.457, 0.057, 11.261]], "sites_fractional": [["O", 0.8489, 0.8408, 0.4194], ["Sc", 0.4904, 0.3815, 0.6381], ["O", 0.0729, 0.1351, 0.8507], ["O", 0.5145, 0.9482, 0.7273], ["Sc", 0.5397, 0.4969, 0.3414], ["Sc", 0.9096, 0.3959, 0.3758], ["O", 0.4785, 0.2488, 0.7567], ["O", 0.0785, 0.0408, 0.5307], ["Sc", 0.6825, 0.6881, 0.8429], ["O", 0.5746, 0.7993, 0.0801], ["O", 0.8473, 0.4172, 0.0254], ["Si", 0.1928, 0.2107, 0.9089], ["Sc", 0.7016, 0.9149, 0.7], ["O", 0.3982, 0.0872, 0.1437], ["O", 0.7351, 0.3529, 0.3544], ["O", 0.1731, 0.7041, 0.3648], ["Sc", 0.2313, 0.4861, 0.9425], ["Sc", 0.0336, 0.0622, 0.0431], ["O", 0.7046, 0.7212, 0.6634], ["O", 0.5367, 0.3544, 0.4667], ["O", 0.7255, 0.4863, 0.6647], ["O", 0.9829, 0.0684, 0.2073], ["O", 0.1117, 0.4657, 0.3196], ["O", 0.5408, 0.084, 0.9391], ["O", 0.6425, 0.7665, 0.3197], ["Sc", 0.5353, 0.9022, 0.9139], ["Si", 0.3856, 0.6405, 0.8342], ["O", 0.2279, 0.3296, 0.8377], ["O", 0.3577, 0.8112, 0.5653], ["O", 0.3215, 0.1338, 0.913], ["O", 0.3912, 0.0264, 0.5199], ["O", 0.4135, 0.5061, 0.8758], ["O", 0.1493, 0.564, 0.5367], ["Sc", 0.4881, 0.4609, 0.0531], ["Si", 0.6352, 0.2703, 0.4192], ["Si", 0.9498, 0.8205, 0.8466], ["O", 0.145, 0.2691, 0.5885], ["O", 0.6398, 0.5927, 0.9895], ["O", 0.4242, 0.6167, 0.3748], ["O", 0.1879, 0.978, 0.0429], ["Si", 0.3254, 0.0259, 0.0266], ["O", 0.932, 0.1807, 0.6274], ["Sc", 0.7998, 0.6906, 0.3503], ["Si", 0.851, 0.2873, 0.0833], ["O", 0.0878, 0.4288, 0.0251], ["O", 0.169, 0.2152, 0.0476], ["O", 0.9042, 0.1928, 0.9937], ["O", 0.0606, 0.6618, 0.0308], ["Si", 0.8733, 0.4701, 0.6629], ["Sc", 0.2198, 0.9234, 0.5147], ["O", 0.6987, 0.2176, 0.542], ["Si", 0.6657, 0.5991, 0.5921], ["Sc", 0.5601, 0.2151, 0.1496], ["Sc", 0.9485, 0.9009, 0.5591], ["O", 0.9003, 0.3858, 0.7816], ["O", 0.9481, 0.5859, 0.3764], ["Sc", 0.1998, 0.7889, 0.9981], ["Si", 0.1845, 0.8106, 0.2652], ["O", 0.6903, 0.5842, 0.4537], ["Sc", 0.9367, 0.7541, 0.0834], ["O", 0.9522, 0.2976, 0.2056], ["O", 0.5518, 0.5985, 0.1846], ["Si", 0.4616, 0.9203, 0.5915], ["Si", 0.6438, 0.6802, 0.1036], ["O", 0.496, 0.9208, 0.3105], ["O", 0.5258, 0.3707, 0.2116], ["O", 0.7641, 0.1052, 0.7424], ["Si", 0.0428, 0.1764, 0.5394], ["Sc", 0.1738, 0.3724, 0.1748], ["O", 0.5025, 0.73, 0.8316], ["O", 0.9118, 0.4047, 0.5478], ["Sc", 0.4005, 0.0466, 0.3293], ["O", 0.0874, 0.792, 0.828], ["O", 0.6996, 0.86, 0.8668], ["O", 0.5866, 0.8925, 0.5389], ["Sc", 0.3556, 0.6168, 0.5395], ["Sc", 0.6711, 0.9185, 0.3922], ["Si", 0.7901, 0.1324, 0.6053], ["Sc", 0.1072, 0.6701, 0.6919], ["Sc", 0.9685, 0.5144, 0.9319], ["Sc", 0.913, 0.2112, 0.8197], ["O", 0.1116, 0.5218, 0.801], ["O", 0.297, 0.6692, 0.937], ["O", 0.8932, 0.8847, 0.7278], ["O", 0.9556, 0.9009, 0.9688], ["Sc", 0.4675, 0.7523, 0.2478], ["O", 0.7897, 0.0089, 0.537], ["O", 0.3377, 0.435, 0.5911], ["Si", 0.0253, 0.1877, 0.276], ["O", 0.165, 0.227, 0.286], ["O", 0.9341, 0.604, 0.671], ["O", 0.7834, 0.6942, 0.1621], ["O", 0.9736, 0.2097, 0.4086], ["Sc", 0.1885, 0.4176, 0.6704], ["O", 0.3665, 0.9071, 0.9697], ["O", 0.2995, 0.6369, 0.7111], ["O", 0.0932, 0.8123, 0.5738], ["O", 0.8697, 0.6986, 0.8918], ["Si", 0.0953, 0.5811, 0.3971], ["O", 0.4978, 0.2947, 0.9897], ["O", 0.5252, 0.5671, 0.6122], ["Si", 0.4726, 0.1946, 0.8868], ["O", 0.5684, 0.16, 0.3391], ["O", 0.3192, 0.4507, 0.1021], ["O", 0.7288, 0.226, 0.1267], ["O", 0.2372, 0.931, 0.3395], ["O", 0.0539, 0.8263, 0.2029], ["O", 0.2846, 0.7787, 0.1771]]}, "run_times": ["r²SCAN and HSE06 on the channel's crystal in our DFT code (8 atoms): 8 s on 16 vCPUs (Intel Xeon).", "melt, quench and vibrations of the glass with PET-MAD, 6 runs (108 atoms): 976 to 2,361 s each on 4 vCPUs (AMD EPYC, Intel Xeon).", "r²SCAN relaxation of the glass in our DFT code, 6 runs (108 atoms): 105 to 557 s each on 16 vCPUs (AMD EPYC, Intel Xeon).", "levels of the glass in our DFT code, once with HSE06 and twice with dielectric-dependent PBE0, 6 runs (108 atoms): 223 to 431 s each on 16 vCPUs (AMD EPYC).", "melt and quench of the insulator on the channel with PET-MAD, 10 runs (288 atoms): 1,111 to 1,510 s each on 16 vCPUs (AMD EPYC).", "r²SCAN relaxation of the stack in our DFT code, 10 runs (384 atoms): 168 to 946 s each on 16 vCPUs (AMD EPYC, Intel Xeon)."]}